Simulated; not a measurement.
{"formula": "Sc3ZrO", "space_group": "Cm", "property": "orbital make-up of the electronic states", "method": {"name": "r²SCAN, with Löwdin's projections of the states", "program": "our DFT code", "known_error": "In our tests on 61 crystals, our DFT code and VASP agreed within 0.05 eV on a centre and 1 point on a share nine times in ten, but another choice of orbitals often changes a share by 10 to 60% of itself, and typically moves a centre by 0.1 eV, or by 0.3 for an early metal's d and 0.7 for a metal's p."}, "notes": ["Our DFT code projects the states on free atoms' orbitals, made orthogonal by Löwdin's method, and our own script averages over energy, so counts and shares are approximate.", "A shell's centre is the mean energy of the middle 80% of its filled states, over all its element's atoms, and its marks are the means around their 10% and 90% points. Its count includes its share of the bonds, so a formally empty shell has one too.", "What a shell has below the lowest energy that is counted, as in the 2s bands of N, O and F, is left out, so its count can be short.", "Energies are from the Fermi level, and states are counted down to −12 eV. A shell may have gaps between its marks, so its centre is a mean and needn't be a level. Weight in a distant band can pull a mark far out, and the centre too.", "Densities of states are of both spins, and are converged to about 5%, except beside narrow peaks and in dips. Those at the Fermi level are averaged over about 0.1 eV, so beside a steep edge they take in its tail.", "The rest of the states lies in shells that aren't named, such as most elements' outer s, or in no orbital, as between the atoms. Most metals' empty p shells aren't projected on, so their neighbours' counts and shares take in part of that weight.", "The d shell of Sc is wide enough to take in part of the neighbours' states, so its weight in the filled states and at the Fermi level can be too high.", "The remaining notes are on the crystal's structure and ground state.", "r²SCAN can give a metal moments that are too large, or that the real one lacks, and can choose the wrong order."], "structure": {"cell": {"a": 10.369, "b": 6.43, "c": 5.758, "beta": 90.08}, "sites": [["Sc", "2a", 0, 0, 0], ["Sc", "2a", 0.2385, 0, 0.6424], ["Sc", "4b", 0.0004, 0.2483, 0.4583], ["Sc", "4b", 0.2515, 0.2514, 0.1649], ["Zr", "2a", 0.5039, 0, 0.9431], ["Zr", "2a", 0.7605, 0, 0.6494], ["O", "2a", 0.1305, 0, 0.3104], ["O", "2a", 0.8724, 0, 0.3078]], "relaxed_in": "r²SCAN", "starting_structure": "a calculated one from the Alexandria database"}, "values": {"filled_shells": {"Sc 3d": {"electrons_per_atom": 1.8, "centre_eV": -1.25, "lower_mark_eV": -5.4, "upper_mark_eV": -0.2}, "Zr 4d": {"electrons_per_atom": 3.1, "centre_eV": -0.95, "lower_mark_eV": -2.3, "upper_mark_eV": -0.3}, "O 2p": {"electrons_per_atom": 5.0, "centre_eV": -6.3, "lower_mark_eV": -6.9, "upper_mark_eV": -5.0}}, "states_at_the_fermi_level_per_eV_per_atom": 0.59, "mean_states_per_eV_per_atom_in_ranges_from_the_fermi_level": {"−1.5 to 0 eV": 1.03, "−0.3 to 0 eV": 0.88, "0 to 0.3 eV": 0.74, "0 to 1.5 eV": 0.85}, "shares_at_the_fermi_level_percent": {"Sc 3d": 56, "Zr 4d": 30, "O 2p": 1, "the rest": 14}, "states_at_the_fermi_level_per_eV_per_atom_of_its_element": {"Sc 3d": 0.55, "Zr 4d": 0.88, "O 2p": 0.031}}, "ground_state": {"method": "r²SCAN", "program": "our DFT code", "energy_above_hull_meV_per_atom": 34, "magnetic_order": "antiferromagnetic"}, "notes_on_the_results": {"notes": ["Within 1.5 eV of the Fermi level the density of states, per eV and atom and averaged over about 0.1 eV, is highest (1.27) at +1.45 eV. Within 1.5 eV of the Fermi level it is lowest (0.54) at +0.55 eV."]}, "run_times": {"this_property": ["Our DFT code, r²SCAN single point with density of states (20 atoms, 144 k-points, 792-point k-mesh for the density of states, spin-polarised): 14 min on 16 vCPUs (AMD EPYC)."]}}